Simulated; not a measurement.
{"step": "NiCl* + H* → Ni* + HCl*", "face": "NiAl(100)", "about": "Part of a network of reactions for the thermal atomic layer deposition of NiAl on itself. The slab was cut from the crystal at rev-vdW-DF2's lattice (a = 2.881 Å), and is 8.6 Å thick, with its lowest 57% of atoms held and Al outermost. In rev-vdW-DF2 its surface energy is 26% above that of the lowest face that was tried, (110), at chemical potentials midway between those of the film's equilibria with its two neighbouring solids. In rev-vdW-DF2's tests of this slab with Cl, CO and an adatom, a finer k-mesh than the energies' moved an energy of adsorption by up to 0.02 eV (1.4%), a wider cell (where the site was the same) by 0.007 eV (0.4%), and more held layers by 0.03 eV (1.9%), where the percentages are of those energies' mean size.", "method": "Plane-wave PAW DFT in our DFT code. rev-vdW-DF2 made the structures and vibrations, from starts that learned potentials proposed, and r²SCAN+rVV10, optB88-vdW and RPBE are single points on those structures. optB88-vdW is close kin to rev-vdW-DF2, so their agreement shows little, and RPBE has no dispersion, so it binds large fragments too weakly. A star marks what is adsorbed. Each fragment is alone in its cell on a clean face, where a film that grows is crowded and rough. Energies are electronic, with no zero-point energy unless they say so. The slab is Al48Ni36, with its lowest 48 atoms held, in a cell of 1.00 nm² by 25 Å, with a dipole correction. Its k-mesh is 2×2 shifted for structures and 3×3 shifted for energies, which are extrapolated from a Gaussian smearing of 0.2 eV. Each energy had a search for lower electronic states. rev-vdW-DF2's also tested for a magnet, and the other methods have spin only where it found one. Wavenumbers are with the slab held still, so by the reduced mass the stretch of a bond to one of its atoms is too low, by up to about half where that atom is much the lighter. Reactants and products are each at their lowest found, and apart, from runs that aren't among those timed here. Atoms count as bonded within 1.22 times the sum of their covalent radii plus 0.1 Å, and hollows of different stacking aren't told apart.", "search": "The learned potential PET-MAD began 36 scans and 80 guesses with the bonds half made, and refined the lowest. Another learned potential climbed from 32 copies of the lowest tops. DFT tried 1 of the lowest paths, and a lower one may exist. Moves between sites and conformers are taken to be faster than the step. One calculator jumped between all these structures, which is the likely cause of any warning on its trajectory's energy.", "known_errors": ["Against 15 barriers of small molecules on Ru, Rh, Ir and NiAl, derived from measurements (three are those of functionals that match molecular beams, one of them RPBE), the mean absolute error was 0.41 eV (46% of the mean size) in rev-vdW-DF2, 0.50 (55%) in r²SCAN+rVV10, 0.35 (39%) in optB88-vdW and 0.16 (18%) in RPBE. On average rev-vdW-DF2 put the 7 from the gas 0.56 eV (77%) too low, the 5 splittings on the surface 0.29 eV (31%) too low and the 3 recombinations 0.28 eV (22%) too high. In rev-vdW-DF2, 29 differences between them of over 0.2 eV (0.87 on average) were 58% off, and 86% had the right sign. So rev-vdW-DF2 missed our pass mark (0.2 eV and 25%, with differences under 50% off and 85% right in sign). RPBE met it. Trends between faces are barely tested. No measured case had a halogen, a precursor or a large ligand, or was on Mo or a silicide.", "In all 26 whole reactions that were checked against tabulated enthalpies (of metal halides, carbonyls and RuO₄), all four methods put the way from the gaseous precursor to the film too far uphill, by a mean 1.6 to 1.9 eV a molecule (47% to 57% of the mean size). Their spread doesn't show this error, and how it's shared among the steps is unknown.", "A random 162 steps were searched again on PET-MAD alone, about three times as hard and from another seed. In rev-vdW-DF2 its top was over 0.1 eV lower (about 14% of a typical barrier) in 24, and that much higher in 11. Only 10 of the lower ones were converged saddles that lead to the products, and those were at most 0.5 eV lower.", "As a test of the program alone, VASP made r²SCAN+rVV10 single points on the same structures for 1099 steps of smaller fragments without spin. Its barriers differed from our DFT code's by a mean 0.004 eV (0.6% of their mean size), and by at most 0.03."], "outcome": "On the lowest proposed path DFT couldn't converge this step's saddle, so the barrier is only an estimate, which may be too high or too low. The top is no stationary point: DFT relaxed it with its reacting coordinates held where PET-MAD's path was highest, and with springs on any other bond within the adsorbate that was about to part. Its distances from the slab were held too, as a first relaxation slid away from that point or was otherwise unsound. ", "in_rev-vdW-DF2": {"apart": {"NiCl*": "Ni to 4 Al and 1 Ni; Cl to 1 Al", "H*": "H to 1 Al", "Ni*": "Ni to 4 Al"}, "at_the_top": {"bonds_to_the_slab_Å": {"Ni1–Al(s)": [2.34, 2.35, 2.36, 2.36]}, "own_bonds_Å": {"Cl2–H3": 1.31}, "bader_charge_e": -1.87, "bader_charges_e": {"Ni1": -1.76, "Cl2": -0.35, "H3": 0.24}, "work_function_eV": {"clean": 4.22, "with_it": 4.78}, "largest_move_of_a_slab_atom_Å": 0.16, "wavenumbers_cm-1": "24i 18i 39 164 165 171 187 223 2461", "structure_Å": "Ni1 0.00 0.00 1.32; Cl2 -3.16 -0.88 3.72; H3 -2.29 -0.62 2.77; Al(s) 1.98 0.40 0.09; Al(s) -1.95 -0.38 0.08; Al(s) 0.41 -1.96 0.09; Al(s) -0.38 1.97 0.08"}}, "notes": ["HCl* has no energy, as it relaxed to Cl* + H*."], "doubts": ["Some of these results are doubtful; see the notes after them."], "notes_on_the_results": {"doubts": ["No minimum was found for HCl on this face, so the barrier leaves out the products. With HCl as a gas they lie 2.53 eV above the reactants in rev-vdW-DF2, and 0.26 eV above this top, so freeing it takes at least that much more."]}, "run_times": ["a search for a fragment's poses with the learned potential PET-MAD (86 atoms): 112 s on 16 vCPUs (AMD EPYC).", "a search for a step's saddles with the learned potential PET-MAD (87 atoms): 2,178 s on 16 vCPUs (Intel Xeon).", "rev-vdW-DF2 search for a saddle and its ends in our DFT code, with the learned potential PET-MAD choosing the steps (87 atoms): 527 s on 16 vCPUs (AMD EPYC).", "rev-vdW-DF2 relaxation of a slab in our DFT code (84 atoms): 53 s on 16 vCPUs (Intel Xeon).", "rev-vdW-DF2 single point on a slab in our DFT code, with a search for lower electronic states, 3 runs (84 to 87 atoms): 25 to 516 s each on 16 vCPUs (AMD EPYC, Intel Xeon).", "r²SCAN+rVV10 single point on a slab in our DFT code, with a search for lower electronic states, 2 runs (84 to 87 atoms): 214 to 271 s each on 16 vCPUs (Intel Xeon).", "optB88-vdW single point on a slab in our DFT code, with a search for lower electronic states, 2 runs (84 to 87 atoms): 37 to 79 s each on 16 vCPUs (AMD EPYC).", "RPBE single point on a slab in our DFT code, with a search for lower electronic states, 2 runs (84 to 87 atoms): 58 to 116 s each on 16 vCPUs (Intel Xeon).", "searches for saddles and their ends with a learned potential, and not DFT (87 atoms): 30 s on one shared H100.", "rev-vdW-DF2 relaxation of a held top in our DFT code, with the learned potential PET-MAD choosing the steps (87 atoms): 98 s on 16 vCPUs (AMD EPYC).", "rev-vdW-DF2 force constants of an adsorbate by finite differences in our DFT code (87 atoms): 238 s on 16 vCPUs (Intel Xeon)."]}